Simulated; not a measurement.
{"material": "amorphous Pr₀.₆Zr₀.₄O₁.₀₃N₀.₄₄ on 4H-SiC", "family": "amorphous insulators on GaN and silicon carbide", "design": {"channel": "4H-SiC", "host": "Pr", "guest": "Zr", "share": 0.4, "nitrogen": 0.3}, "what": "one periodic stack of amorphous Pr₀.₆Zr₀.₄O₁.₀₃N₀.₄₄ and 4H-SiC(0001), with two interfaces", "formula": "Pr22Zr15C120H24N20O45Si120", "method": "Quenched from the melt with the learned potential PET-MAD, and partly relaxed in r²SCAN (our DFT code) with the channel's inner planes held. The barriers use this stack's line-up, HSE06 edges for the channel, and dielectric-dependent PBE0 edges for the vibrating glass. The channel is two mirrored halves, whose backs are capped with hydrogen and face each other across a gap.", "check_against_measurements": {"summary": "Barriers for holes were compared with 18 photoemission values from three groups, mostly of simple oxides on GaN. A change of insulator within one group's values was 0.63 eV off, against 1.03 eV for predicting no change, but among the metal oxides alone it was hardly better than predicting no change. Barriers for electrons failed the same check (1.6 eV off, no better than no change), and oxynitrides, the interface's own dipole and the other properties are unchecked.", "properties": {"barrier for holes": {"bar": "missed, with an error in a change of 0.63 eV, where 0.5 was allowed and predicting no change gives 1.03", "least_change_taken_as_resolved": "0.65 eV"}}, "failed": {"barrier for electrons": "an error in a change of 1.63 eV, against a bar of 0.50 and 1.60 for predicting no change"}}, "known_limit": "Against 12 measured cases on GaN and SiC, ten of this method's conduction edges were within about 0.8 eV, as often high as low. MgO's was about 3 eV too low, and that of an oxide of Al and Ti 1.5 eV too high. So a change in the barrier for electrons between insulators was no better than predicting none. Where our DFT code holds a lanthanide's 4f shell in the core, it uses pslibrary's PAW files with an added f projector. That projector was set by agreement with VASP, so a repeat in VASP isn't wholly independent.", "caveats": ["The learned potential treated Pr as La. DFT has Pr with its 4f shell in the core, so the edges leave out any 4f levels.", "By our own rule, a cell is partly crystallised if its cations' strongest Bragg peak is over half a perfect crystal's. Glassy ones have 0.15 to 0.4 of it, and some lie between.", "The hybrid's gaps of these glasses can miss those of real films by about 2 eV either way. Silica's is 9.9 eV against a measured 8.9 (Afanas'ev and Stesmans, 2000), and MgO's barriers on GaN are 2.3 eV for holes and 0.1 for electrons, against a measured 1.2 and 2.8 (Supardan and colleagues, 2019)."], "quench_ps": 13.8, "partly_crystallised": false, "strongest_bragg_peak_of_the_cations": 0.313, "barriers_ev": {"electrons": -0.171, "holes": 0.754}, "r2scan_gap_at_one_k_point_ev": 1.732, "largest_force_left_ev_angstrom": 0.175, "structure_from_learned_potential": {"lattice_angstrom": [[9.228, 5.328, 0.0], [-9.228, 5.328, 0.0], [0.0, 0.0, 46.934]], "sites_fractional": [["Si", 0.9959, 0.5021, 0.5831], ["Si", 0.1648, 0.832, 0.5845], ["Si", 0.9987, 0.9971, 0.5839], ["Si", 0.1704, 0.3532, 0.5853], ["Si", 0.3424, 0.6785, 0.5834], ["Si", 0.3318, 0.1716, 0.5841], ["Si", 0.5007, 0.5038, 0.584], ["Si", 0.6733, 0.8364, 0.5835], ["Si", 0.5048, 0.0044, 0.5839], ["Si", 0.6641, 0.3356, 0.5852], ["Si", 0.8337, 0.6686, 0.5818], ["Si", 0.8374, 0.1714, 0.5861], ["C", 0.1671, 0.668, 0.5703], ["C", 0.3341, 0.0031, 0.5715], ["C", 0.1655, 0.1735, 0.5723], ["C", 0.3387, 0.5084, 0.57], ["C", 0.5083, 0.842, 0.5696], ["C", 0.499, 0.3351, 0.5707], ["C", 0.6672, 0.6678, 0.5699], ["C", 0.8367, 0.0051, 0.5706], ["C", 0.6702, 0.1718, 0.5717], ["C", 0.8293, 0.4997, 0.5701], ["C", 0.0014, 0.8344, 0.5695], ["C", 0.9988, 0.3369, 0.5704], ["Si", 0.1666, 0.6667, 0.5304], ["Si", 0.3334, 0.0004, 0.5307], ["Si", 0.1663, 0.1683, 0.5311], ["Si", 0.334, 0.5012, 0.5303], ["Si", 0.5015, 0.835, 0.53], ["Si", 0.4997, 0.3333, 0.5305], ["Si", 0.6666, 0.6667, 0.5299], ["Si", 0.8339, 0.0014, 0.5306], ["Si", 0.6676, 0.1676, 0.5309], ["Si", 0.8323, 0.4998, 0.53], ["Si", 0.9999, 0.833, 0.5298], ["Si", 0.9997, 0.3335, 0.5305], ["C", 0.1667, 0.5, 0.5169], ["C", 0.3333, 0.8333, 0.5169], ["C", 0.1667, 1.0, 0.5169], ["C", 0.3333, 0.3333, 0.5169], ["C", 0.5, 0.6667, 0.5169], ["C", 0.5, 0.1667, 0.5169], ["C", 0.6667, 0.5, 0.5169], ["C", 0.8333, 0.8333, 0.5169], ["C", 0.6667, 1.0, 0.5169], ["C", 0.8333, 0.3333, 0.5169], ["C", 0.0, 0.6667, 0.5169], ["C", 0.0, 0.1667, 0.5169], ["Si", 0.1667, 0.5, 0.4766], ["Si", 0.3333, 0.8333, 0.4766], ["Si", 0.1667, 1.0, 0.4766], ["Si", 0.3333, 0.3333, 0.4766], ["Si", 0.5, 0.6667, 0.4766], ["Si", 0.5, 0.1667, 0.4766], ["Si", 0.6667, 0.5, 0.4766], ["Si", 0.8333, 0.8333, 0.4766], ["Si", 0.6667, 1.0, 0.4766], ["Si", 0.8333, 0.3333, 0.4766], ["Si", 0.0, 0.6667, 0.4766], ["Si", 0.0, 0.1667, 0.4766], ["C", 0.1667, 0.6667, 0.4632], ["C", 0.3333, 0.0, 0.4632], ["C", 0.1667, 0.1667, 0.4632], ["C", 0.3333, 0.5, 0.4632], ["C", 0.5, 0.8333, 0.4632], ["C", 0.5, 0.3333, 0.4632], ["C", 0.6667, 0.6667, 0.4632], ["C", 0.8333, 0.0, 0.4632], ["C", 0.6667, 0.1667, 0.4632], ["C", 0.8333, 0.5, 0.4632], ["C", 0.0, 0.8333, 0.4632], ["C", 0.0, 0.3333, 0.4632], ["Si", 0.1667, 0.6667, 0.4229], ["Si", 0.3333, 0.0, 0.4229], ["Si", 0.1667, 0.1667, 0.4229], ["Si", 0.3333, 0.5, 0.4229], ["Si", 0.5, 0.8333, 0.4229], ["Si", 0.5, 0.3333, 0.4229], ["Si", 0.6667, 0.6667, 0.4229], ["Si", 0.8333, 0.0, 0.4229], ["Si", 0.6667, 0.1667, 0.4229], ["Si", 0.8333, 0.5, 0.4229], ["Si", 0.0, 0.8333, 0.4229], ["Si", 0.0, 0.3333, 0.4229], ["C", 1.0, 0.5, 0.4097], ["C", 0.1667, 0.8333, 0.4097], ["C", 0.0, 0.0, 0.4097], ["C", 0.1667, 0.3333, 0.4097], ["C", 0.3333, 0.6667, 0.4097], ["C", 0.3333, 0.1667, 0.4097], ["C", 0.5, 0.5, 0.4097], ["C", 0.6667, 0.8333, 0.4097], ["C", 0.5, 1.0, 0.4097], ["C", 0.6667, 0.3333, 0.4097], ["C", 0.8333, 0.6667, 0.4097], ["C", 0.8333, 0.1667, 0.4097], ["Si", 1.0, 0.5, 0.3693], ["Si", 0.1667, 0.8333, 0.3693], ["Si", 0.0, 0.0, 0.3693], ["Si", 0.1667, 0.3333, 0.3693], ["Si", 0.3333, 0.6667, 0.3693], ["Si", 0.3333, 0.1667, 0.3693], ["Si", 0.5, 0.5, 0.3693], ["Si", 0.6667, 0.8333, 0.3693], ["Si", 0.5, 1.0, 0.3693], ["Si", 0.6667, 0.3333, 0.3693], ["Si", 0.8333, 0.6667, 0.3693], ["Si", 0.8333, 0.1667, 0.3693], ["C", 0.1667, 0.6667, 0.3559], ["C", 0.3333, 0.0, 0.3559], ["C", 0.1667, 0.1667, 0.3559], ["C", 0.3333, 0.5, 0.3559], ["C", 0.5, 0.8333, 0.3559], ["C", 0.5, 0.3333, 0.3559], ["C", 0.6667, 0.6667, 0.3559], ["C", 0.8333, 0.0, 0.3559], ["C", 0.6667, 0.1667, 0.3559], ["C", 0.8333, 0.5, 0.3559], ["C", 0.0, 0.8333, 0.3559], ["C", 0.0, 0.3333, 0.3559], ["H", 0.1667, 0.6667, 0.3331], ["H", 0.3333, 0.0, 0.3331], ["H", 0.1667, 0.1667, 0.3331], ["H", 0.3333, 0.5, 0.3331], ["H", 0.5, 0.8333, 0.3331], ["H", 0.5, 0.3333, 0.3331], ["H", 0.6667, 0.6667, 0.3331], ["H", 0.8333, 0.0, 0.3331], ["H", 0.6667, 0.1667, 0.3331], ["H", 0.8333, 0.5, 0.3331], ["H", 0.0, 0.8333, 0.3331], ["H", 0.0, 0.3333, 0.3331], ["Si", 0.0002, 0.5102, 1.0], ["Si", 0.1628, 0.8372, 0.0006], ["Si", 0.9955, 0.0015, 0.9984], ["Si", 0.1774, 0.3389, 0.9963], ["Si", 0.333, 0.6709, 0.999], ["Si", 0.3403, 0.1677, 0.9986], ["Si", 0.51, 0.502, 0.9994], ["Si", 0.6611, 0.8283, 0.0007], ["Si", 0.5055, 0.003, 0.9974], ["Si", 0.671, 0.338, 0.0012], ["Si", 0.834, 0.6713, 0.0039], ["Si", 0.8382, 0.1759, 0.0004], ["C", 0.1674, 0.6713, 0.0134], ["C", 0.3362, 0.0003, 0.0127], ["C", 0.1685, 0.1676, 0.0114], ["C", 0.3402, 0.5051, 0.0117], ["C", 0.4987, 0.8353, 0.0132], ["C", 0.5028, 0.3348, 0.0137], ["C", 0.667, 0.6681, 0.0152], ["C", 0.8305, 0.0021, 0.0126], ["C", 0.6689, 0.1699, 0.0134], ["C", 0.8344, 0.5032, 0.0149], ["C", 0.9995, 0.8394, 0.0144], ["C", 0.0079, 0.3423, 0.012], ["Si", 0.1672, 0.6673, 0.0535], ["Si", 0.3342, 0.0001, 0.053], ["Si", 0.1669, 0.1669, 0.0524], ["Si", 0.3344, 0.5006, 0.0526], ["Si", 0.4993, 0.8338, 0.0533], ["Si", 0.4999, 0.3333, 0.0536], ["Si", 0.6665, 0.6666, 0.0545], ["Si", 0.833, 0.0005, 0.0532], ["Si", 0.6664, 0.1666, 0.0535], ["Si", 0.8335, 0.5005, 0.0545], ["Si", 0.9999, 0.8348, 0.0542], ["Si", 0.0022, 0.3353, 0.0528], ["C", 0.1667, 0.5, 0.0669], ["C", 0.3333, 0.8333, 0.0669], ["C", 0.1667, 1.0, 0.0669], ["C", 0.3333, 0.3333, 0.0669], ["C", 0.5, 0.6667, 0.0669], ["C", 0.5, 0.1667, 0.0669], ["C", 0.6667, 0.5, 0.0669], ["C", 0.8333, 0.8333, 0.0669], ["C", 0.6667, 1.0, 0.0669], ["C", 0.8333, 0.3333, 0.0669], ["C", 0.0, 0.6667, 0.0669], ["C", 0.0, 0.1667, 0.0669], ["Si", 0.1667, 0.5, 0.1073], ["Si", 0.3333, 0.8333, 0.1073], ["Si", 0.1667, 1.0, 0.1073], ["Si", 0.3333, 0.3333, 0.1073], ["Si", 0.5, 0.6667, 0.1073], ["Si", 0.5, 0.1667, 0.1073], ["Si", 0.6667, 0.5, 0.1073], ["Si", 0.8333, 0.8333, 0.1073], ["Si", 0.6667, 1.0, 0.1073], ["Si", 0.8333, 0.3333, 0.1073], ["Si", 0.0, 0.6667, 0.1073], ["Si", 0.0, 0.1667, 0.1073], ["C", 0.1667, 0.6667, 0.1207], ["C", 0.3333, 0.0, 0.1207], ["C", 0.1667, 0.1667, 0.1207], ["C", 0.3333, 0.5, 0.1207], ["C", 0.5, 0.8333, 0.1207], ["C", 0.5, 0.3333, 0.1207], ["C", 0.6667, 0.6667, 0.1207], ["C", 0.8333, 0.0, 0.1207], ["C", 0.6667, 0.1667, 0.1207], ["C", 0.8333, 0.5, 0.1207], ["C", 0.0, 0.8333, 0.1207], ["C", 0.0, 0.3333, 0.1207], ["Si", 0.1667, 0.6667, 0.161], ["Si", 0.3333, 0.0, 0.161], ["Si", 0.1667, 0.1667, 0.161], ["Si", 0.3333, 0.5, 0.161], ["Si", 0.5, 0.8333, 0.161], ["Si", 0.5, 0.3333, 0.161], ["Si", 0.6667, 0.6667, 0.161], ["Si", 0.8333, 0.0, 0.161], ["Si", 0.6667, 0.1667, 0.161], ["Si", 0.8333, 0.5, 0.161], ["Si", 0.0, 0.8333, 0.161], ["Si", 0.0, 0.3333, 0.161], ["C", 1.0, 0.5, 0.1742], ["C", 0.1667, 0.8333, 0.1742], ["C", 0.0, 0.0, 0.1742], ["C", 0.1667, 0.3333, 0.1742], ["C", 0.3333, 0.6667, 0.1742], ["C", 0.3333, 0.1667, 0.1742], ["C", 0.5, 0.5, 0.1742], ["C", 0.6667, 0.8333, 0.1742], ["C", 0.5, 1.0, 0.1742], ["C", 0.6667, 0.3333, 0.1742], ["C", 0.8333, 0.6667, 0.1742], ["C", 0.8333, 0.1667, 0.1742], ["Si", 1.0, 0.5, 0.2146], ["Si", 0.1667, 0.8333, 0.2146], ["Si", 0.0, 0.0, 0.2146], ["Si", 0.1667, 0.3333, 0.2146], ["Si", 0.3333, 0.6667, 0.2146], ["Si", 0.3333, 0.1667, 0.2146], ["Si", 0.5, 0.5, 0.2146], ["Si", 0.6667, 0.8333, 0.2146], ["Si", 0.5, 1.0, 0.2146], ["Si", 0.6667, 0.3333, 0.2146], ["Si", 0.8333, 0.6667, 0.2146], ["Si", 0.8333, 0.1667, 0.2146], ["C", 0.1667, 0.6667, 0.228], ["C", 0.3333, 0.0, 0.228], ["C", 0.1667, 0.1667, 0.228], ["C", 0.3333, 0.5, 0.228], ["C", 0.5, 0.8333, 0.228], ["C", 0.5, 0.3333, 0.228], ["C", 0.6667, 0.6667, 0.228], ["C", 0.8333, 0.0, 0.228], ["C", 0.6667, 0.1667, 0.228], ["C", 0.8333, 0.5, 0.228], ["C", 0.0, 0.8333, 0.228], ["C", 0.0, 0.3333, 0.228], ["H", 0.1667, 0.6667, 0.2508], ["H", 0.3333, 0.0, 0.2508], ["H", 0.1667, 0.1667, 0.2508], ["H", 0.3333, 0.5, 0.2508], ["H", 0.5, 0.8333, 0.2508], ["H", 0.5, 0.3333, 0.2508], ["H", 0.6667, 0.6667, 0.2508], ["H", 0.8333, 0.0, 0.2508], ["H", 0.6667, 0.1667, 0.2508], ["H", 0.8333, 0.5, 0.2508], ["H", 0.0, 0.8333, 0.2508], ["H", 0.0, 0.3333, 0.2508], ["N", 0.1597, 0.8322, 0.6208], ["N", 0.5389, 0.5075, 0.7954], ["N", 0.3592, 0.707, 0.6187], ["Pr", 0.2482, 0.7696, 0.8054], ["Zr", 0.5382, 0.1961, 0.94], ["O", 0.3236, 0.3806, 0.8968], ["O", 0.4566, 0.8765, 0.7313], ["O", 0.5457, 0.5104, 0.9651], ["O", 0.984, 0.5285, 0.9653], ["O", 0.3273, 0.6556, 0.6752], ["N", 0.6646, 0.7745, 0.9049], ["N", 0.802, 0.207, 0.8434], ["O", 0.1119, 0.8255, 0.8381], ["Pr", 0.101, 0.6528, 0.8732], ["Zr", 0.3448, 0.5103, 0.699], ["N", 0.1941, 0.3467, 0.9599], ["N", 0.9595, 0.2631, 0.7727], ["O", 0.2436, 0.9004, 0.6772], ["Zr", 0.0017, 0.8109, 0.7548], ["Pr", 0.2615, 0.1113, 0.7069], ["O", 0.4662, 0.1753, 0.6698], ["Zr", 0.1815, 0.574, 0.6391], ["Zr", 0.3362, 0.9993, 0.6407], ["O", 0.0329, 0.9799, 0.6776], ["O", 0.6889, 0.4904, 0.671], ["Pr", 0.1739, 0.1462, 0.9339], ["N", 0.633, 0.3836, 0.9078], ["O", 0.9457, 0.678, 0.72], ["Pr", 0.59, 0.1425, 0.7388], ["Zr", 0.8949, 0.0394, 0.7688], ["Zr", 0.7381, 0.2814, 0.8782], ["Pr", 0.3178, 0.3916, 0.7644], ["Pr", 0.7505, 0.9882, 0.9367], ["Pr", 0.9118, 0.4184, 0.7977], ["N", 0.3767, 0.0427, 0.8098], ["N", 0.4577, 0.7765, 0.8259], ["N", 0.7905, 0.3381, 0.7179], ["O", 0.3252, 0.7215, 0.898], ["N", 0.1775, 0.4675, 0.7241], ["O", 0.1015, 0.5285, 0.8311], ["O", 0.1036, 0.0903, 0.8536], ["Zr", 0.6034, 0.8089, 0.7348], ["O", 0.6425, 0.798, 0.9666], ["O", 0.5085, 0.0111, 0.6196], ["Pr", 0.6966, 0.519, 0.7208], ["O", 0.9801, 0.5056, 0.6177], ["O", 0.1987, 0.9228, 0.7393], ["O", 0.6409, 0.1037, 0.9033], ["Pr", 0.1841, 0.7123, 0.7111], ["O", 0.9319, 0.2006, 0.6838], ["Pr", 0.8041, 0.5882, 0.9391], ["Zr", 0.5054, 0.3049, 0.8075], ["O", 0.5032, 0.4962, 0.6186], ["O", 0.0258, 0.9655, 0.7881], ["O", 0.7319, 0.8186, 0.8431], ["Zr", 0.179, 0.0324, 0.8197], ["N", 0.3655, 0.1678, 0.9628], ["Zr", 0.8815, 0.9851, 0.7036], ["O", 0.9648, 0.1194, 0.9031], ["O", 0.3335, 0.1752, 0.6202], ["O", 0.0264, 0.6603, 0.7779], ["Zr", 0.6037, 0.7265, 0.8095], ["O", 0.9768, 0.9934, 0.9637], ["O", 0.9766, 0.7337, 0.904], ["O", 0.8455, 0.1765, 0.621], ["N", 0.9483, 0.4085, 0.8899], ["O", 0.3245, 0.6772, 0.9638], ["O", 0.6556, 0.3379, 0.6203], ["Pr", 0.8205, 0.3443, 0.6603], ["O", 0.6541, 0.269, 0.7858], ["O", 0.6882, 0.3524, 0.9662], ["N", 0.1708, 0.3925, 0.6206], ["Pr", 0.0428, 0.2767, 0.8603], ["N", 0.4936, 0.582, 0.7308], ["Zr", 0.4547, 0.3078, 0.8846], ["Pr", 0.062, 0.1777, 0.645], ["O", 0.7761, 0.0673, 0.7323], ["O", 0.6876, 0.8287, 0.6174], ["Pr", 0.9053, 0.8762, 0.8776], ["Pr", 0.6144, 0.0519, 0.812], ["Zr", 0.9601, 0.2945, 0.7268], ["O", 0.8472, 0.1931, 0.9657], ["O", 0.5728, 0.3114, 0.8489], ["Pr", 0.3004, 0.8543, 0.9362], ["O", 0.9941, 0.9758, 0.6182], ["N", 0.6775, 0.9021, 0.7817], ["O", 0.2881, 0.2466, 0.8047], ["O", 0.3677, 0.1208, 0.9055], ["Pr", 0.5535, 0.8535, 0.874], ["Pr", 0.4425, 0.5873, 0.9328], ["Pr", 0.5562, 0.8446, 0.651], ["O", 0.451, 0.2767, 0.7379], ["Pr", 0.9648, 0.759, 0.6513], ["O", 0.1366, 0.8318, 0.9665], ["Pr", 0.0172, 0.3751, 0.9374], ["Zr", 0.507, 0.3637, 0.6488], ["N", 0.8395, 0.8529, 0.7408], ["O", 0.0654, 0.1425, 0.7319], ["N", 0.5229, 0.0095, 0.9606], ["O", 0.3333, 0.3411, 0.6756], ["O", 0.029, 0.5787, 0.6698], ["N", 0.6784, 0.8359, 0.6921]]}, "structure_after_r2scan": {"lattice_angstrom": [[9.228, 5.328, 0.0], [-9.228, 5.328, 0.0], [0.0, 0.0, 46.934]], "sites_fractional": [["Si", 0.9998, 0.4994, 0.5842], ["Si", 0.1581, 0.8264, 0.5847], ["Si", 0.9946, 0.9959, 0.5838], ["Si", 0.1705, 0.3445, 0.5855], ["Si", 0.3387, 0.6789, 0.5846], ["Si", 0.3318, 0.163, 0.5846], ["Si", 0.4993, 0.4949, 0.5858], ["Si", 0.6694, 0.8324, 0.5835], ["Si", 0.5093, 0.0012, 0.5837], ["Si", 0.6645, 0.3285, 0.5845], ["Si", 0.8328, 0.6666, 0.5758], ["Si", 0.8373, 0.1668, 0.5861], ["C", 0.1648, 0.6652, 0.5704], ["C", 0.3333, 0.9961, 0.5719], ["C", 0.1664, 0.1684, 0.5724], ["C", 0.3393, 0.5068, 0.5716], ["C", 0.5056, 0.8362, 0.5696], ["C", 0.4987, 0.3296, 0.571], ["C", 0.6641, 0.6623, 0.5703], ["C", 0.8328, 0.0003, 0.5703], ["C", 0.6717, 0.1685, 0.5708], ["C", 0.8316, 0.4978, 0.571], ["C", 0.9989, 0.8333, 0.569], ["C", 0.0002, 0.3341, 0.5709], ["Si", 0.1667, 0.6661, 0.5305], ["Si", 0.3336, 0.9989, 0.531], ["Si", 0.1666, 0.1678, 0.5312], ["Si", 0.3344, 0.5012, 0.5311], ["Si", 0.501, 0.8341, 0.5301], ["Si", 0.499, 0.332, 0.5307], ["Si", 0.6652, 0.6656, 0.5295], ["Si", 0.833, 0.001, 0.5305], ["Si", 0.6676, 0.1666, 0.5306], ["Si", 0.833, 0.4988, 0.5296], ["Si", 0.0004, 0.8338, 0.5291], ["Si", 0.0004, 0.3333, 0.5309], ["C", 0.1667, 0.5, 0.5169], ["C", 0.3333, 0.8333, 0.5169], ["C", 0.1667, 1.0, 0.5169], ["C", 0.3333, 0.3333, 0.5169], ["C", 0.5, 0.6667, 0.5169], ["C", 0.5, 0.1667, 0.5169], ["C", 0.6667, 0.5, 0.5169], ["C", 0.8333, 0.8333, 0.5169], ["C", 0.6667, 1.0, 0.5169], ["C", 0.8333, 0.3333, 0.5169], ["C", 0.0, 0.6667, 0.5169], ["C", 0.0, 0.1667, 0.5169], ["Si", 0.1667, 0.5, 0.4766], ["Si", 0.3333, 0.8333, 0.4766], ["Si", 0.1667, 1.0, 0.4766], ["Si", 0.3333, 0.3333, 0.4766], ["Si", 0.5, 0.6667, 0.4766], ["Si", 0.5, 0.1667, 0.4766], ["Si", 0.6667, 0.5, 0.4766], ["Si", 0.8333, 0.8333, 0.4766], ["Si", 0.6667, 1.0, 0.4766], ["Si", 0.8333, 0.3333, 0.4766], ["Si", 0.0, 0.6667, 0.4766], ["Si", 0.0, 0.1667, 0.4766], ["C", 0.1667, 0.6667, 0.4632], ["C", 0.3333, 0.0, 0.4632], ["C", 0.1667, 0.1667, 0.4632], ["C", 0.3333, 0.5, 0.4632], ["C", 0.5, 0.8333, 0.4632], ["C", 0.5, 0.3333, 0.4632], ["C", 0.6667, 0.6667, 0.4632], ["C", 0.8333, 0.0, 0.4632], ["C", 0.6667, 0.1667, 0.4632], ["C", 0.8333, 0.5, 0.4632], ["C", 0.0, 0.8333, 0.4632], ["C", 0.0, 0.3333, 0.4632], ["Si", 0.1667, 0.6667, 0.4229], ["Si", 0.3333, 0.0, 0.4229], ["Si", 0.1667, 0.1667, 0.4229], ["Si", 0.3333, 0.5, 0.4229], ["Si", 0.5, 0.8333, 0.4229], ["Si", 0.5, 0.3333, 0.4229], ["Si", 0.6667, 0.6667, 0.4229], ["Si", 0.8333, 0.0, 0.4229], ["Si", 0.6667, 0.1667, 0.4229], ["Si", 0.8333, 0.5, 0.4229], ["Si", 0.0, 0.8333, 0.4229], ["Si", 0.0, 0.3333, 0.4229], ["C", 1.0, 0.5, 0.4097], ["C", 0.1667, 0.8333, 0.4097], ["C", 0.0, 0.0, 0.4097], ["C", 0.1667, 0.3333, 0.4097], ["C", 0.3333, 0.6667, 0.4097], ["C", 0.3333, 0.1667, 0.4097], ["C", 0.5, 0.5, 0.4097], ["C", 0.6667, 0.8333, 0.4097], ["C", 0.5, 1.0, 0.4097], ["C", 0.6667, 0.3333, 0.4097], ["C", 0.8333, 0.6667, 0.4097], ["C", 0.8333, 0.1667, 0.4097], ["Si", 1.0, 0.5, 0.3693], ["Si", 0.1667, 0.8333, 0.3693], ["Si", 0.0, 0.0, 0.3693], ["Si", 0.1667, 0.3333, 0.3693], ["Si", 0.3333, 0.6667, 0.3693], ["Si", 0.3333, 0.1667, 0.3693], ["Si", 0.5, 0.5, 0.3693], ["Si", 0.6667, 0.8333, 0.3693], ["Si", 0.5, 1.0, 0.3693], ["Si", 0.6667, 0.3333, 0.3693], ["Si", 0.8333, 0.6667, 0.3693], ["Si", 0.8333, 0.1667, 0.3693], ["C", 0.1667, 0.6667, 0.3559], ["C", 0.3333, 0.0, 0.3559], ["C", 0.1667, 0.1667, 0.3559], ["C", 0.3333, 0.5, 0.3559], ["C", 0.5, 0.8333, 0.3559], ["C", 0.5, 0.3333, 0.3559], ["C", 0.6667, 0.6667, 0.3559], ["C", 0.8333, 0.0, 0.3559], ["C", 0.6667, 0.1667, 0.3559], ["C", 0.8333, 0.5, 0.3559], ["C", 0.0, 0.8333, 0.3559], ["C", 0.0, 0.3333, 0.3559], ["H", 0.1667, 0.6667, 0.3331], ["H", 0.3333, 0.0, 0.3331], ["H", 0.1667, 0.1667, 0.3331], ["H", 0.3333, 0.5, 0.3331], ["H", 0.5, 0.8333, 0.3331], ["H", 0.5, 0.3333, 0.3331], ["H", 0.6667, 0.6667, 0.3331], ["H", 0.8333, 0.0, 0.3331], ["H", 0.6667, 0.1667, 0.3331], ["H", 0.8333, 0.5, 0.3331], ["H", 0.0, 0.8333, 0.3331], ["H", 0.0, 0.3333, 0.3331], ["Si", 0.0009, 0.5115, 0.9996], ["Si", 0.1654, 0.8381, 0.9996], ["Si", 0.9893, 0.9961, 0.9992], ["Si", 0.1676, 0.3316, 0.9956], ["Si", 0.3321, 0.6655, 0.9991], ["Si", 0.3365, 0.1681, 0.9995], ["Si", 0.5057, 0.4979, 0.9993], ["Si", 0.6609, 0.8288, 0.001], ["Si", 0.4972, 0.996, 0.9976], ["Si", 0.6664, 0.3323, 0.0004], ["Si", 0.8319, 0.6678, 0.0089], ["Si", 0.8273, 0.1618, 0.9999], ["C", 0.1679, 0.6709, 0.0131], ["C", 0.3333, 0.0002, 0.0131], ["C", 0.163, 0.1638, 0.0115], ["C", 0.3347, 0.4981, 0.0114], ["C", 0.4963, 0.8315, 0.0133], ["C", 0.5019, 0.3336, 0.014], ["C", 0.6649, 0.6653, 0.0149], ["C", 0.8282, 0.9979, 0.014], ["C", 0.6637, 0.1646, 0.013], ["C", 0.8315, 0.4999, 0.0142], ["C", 0.9984, 0.835, 0.0139], ["C", 0.999, 0.3361, 0.0106], ["Si", 0.1679, 0.6677, 0.0533], ["Si", 0.3341, 0.9998, 0.053], ["Si", 0.1658, 0.1665, 0.0525], ["Si", 0.3331, 0.4988, 0.0524], ["Si", 0.4989, 0.8336, 0.0532], ["Si", 0.4998, 0.3328, 0.0536], ["Si", 0.6655, 0.6661, 0.055], ["Si", 0.8325, 0.0002, 0.0537], ["Si", 0.665, 0.1653, 0.0532], ["Si", 0.8327, 0.499, 0.0548], ["Si", 0.0007, 0.8347, 0.0546], ["Si", 0.0007, 0.334, 0.0523], ["C", 0.1667, 0.5, 0.0669], ["C", 0.3333, 0.8333, 0.0669], ["C", 0.1667, 1.0, 0.0669], ["C", 0.3333, 0.3333, 0.0669], ["C", 0.5, 0.6667, 0.0669], ["C", 0.5, 0.1667, 0.0669], ["C", 0.6667, 0.5, 0.0669], ["C", 0.8333, 0.8333, 0.0669], ["C", 0.6667, 1.0, 0.0669], ["C", 0.8333, 0.3333, 0.0669], ["C", 0.0, 0.6667, 0.0669], ["C", 0.0, 0.1667, 0.0669], ["Si", 0.1667, 0.5, 0.1073], ["Si", 0.3333, 0.8333, 0.1073], ["Si", 0.1667, 1.0, 0.1073], ["Si", 0.3333, 0.3333, 0.1073], ["Si", 0.5, 0.6667, 0.1073], ["Si", 0.5, 0.1667, 0.1073], ["Si", 0.6667, 0.5, 0.1073], ["Si", 0.8333, 0.8333, 0.1073], ["Si", 0.6667, 1.0, 0.1073], ["Si", 0.8333, 0.3333, 0.1073], ["Si", 0.0, 0.6667, 0.1073], ["Si", 0.0, 0.1667, 0.1073], ["C", 0.1667, 0.6667, 0.1207], ["C", 0.3333, 0.0, 0.1207], ["C", 0.1667, 0.1667, 0.1207], ["C", 0.3333, 0.5, 0.1207], ["C", 0.5, 0.8333, 0.1207], ["C", 0.5, 0.3333, 0.1207], ["C", 0.6667, 0.6667, 0.1207], ["C", 0.8333, 0.0, 0.1207], ["C", 0.6667, 0.1667, 0.1207], ["C", 0.8333, 0.5, 0.1207], ["C", 0.0, 0.8333, 0.1207], ["C", 0.0, 0.3333, 0.1207], ["Si", 0.1667, 0.6667, 0.161], ["Si", 0.3333, 0.0, 0.161], ["Si", 0.1667, 0.1667, 0.161], ["Si", 0.3333, 0.5, 0.161], ["Si", 0.5, 0.8333, 0.161], ["Si", 0.5, 0.3333, 0.161], ["Si", 0.6667, 0.6667, 0.161], ["Si", 0.8333, 0.0, 0.161], ["Si", 0.6667, 0.1667, 0.161], ["Si", 0.8333, 0.5, 0.161], ["Si", 0.0, 0.8333, 0.161], ["Si", 0.0, 0.3333, 0.161], ["C", 1.0, 0.5, 0.1742], ["C", 0.1667, 0.8333, 0.1742], ["C", 0.0, 0.0, 0.1742], ["C", 0.1667, 0.3333, 0.1742], ["C", 0.3333, 0.6667, 0.1742], ["C", 0.3333, 0.1667, 0.1742], ["C", 0.5, 0.5, 0.1742], ["C", 0.6667, 0.8333, 0.1742], ["C", 0.5, 1.0, 0.1742], ["C", 0.6667, 0.3333, 0.1742], ["C", 0.8333, 0.6667, 0.1742], ["C", 0.8333, 0.1667, 0.1742], ["Si", 1.0, 0.5, 0.2146], ["Si", 0.1667, 0.8333, 0.2146], ["Si", 0.0, 0.0, 0.2146], ["Si", 0.1667, 0.3333, 0.2146], ["Si", 0.3333, 0.6667, 0.2146], ["Si", 0.3333, 0.1667, 0.2146], ["Si", 0.5, 0.5, 0.2146], ["Si", 0.6667, 0.8333, 0.2146], ["Si", 0.5, 1.0, 0.2146], ["Si", 0.6667, 0.3333, 0.2146], ["Si", 0.8333, 0.6667, 0.2146], ["Si", 0.8333, 0.1667, 0.2146], ["C", 0.1667, 0.6667, 0.228], ["C", 0.3333, 0.0, 0.228], ["C", 0.1667, 0.1667, 0.228], ["C", 0.3333, 0.5, 0.228], ["C", 0.5, 0.8333, 0.228], ["C", 0.5, 0.3333, 0.228], ["C", 0.6667, 0.6667, 0.228], ["C", 0.8333, 0.0, 0.228], ["C", 0.6667, 0.1667, 0.228], ["C", 0.8333, 0.5, 0.228], ["C", 0.0, 0.8333, 0.228], ["C", 0.0, 0.3333, 0.228], ["H", 0.1667, 0.6667, 0.2508], ["H", 0.3333, 0.0, 0.2508], ["H", 0.1667, 0.1667, 0.2508], ["H", 0.3333, 0.5, 0.2508], ["H", 0.5, 0.8333, 0.2508], ["H", 0.5, 0.3333, 0.2508], ["H", 0.6667, 0.6667, 0.2508], ["H", 0.8333, 0.0, 0.2508], ["H", 0.6667, 0.1667, 0.2508], ["H", 0.8333, 0.5, 0.2508], ["H", 0.0, 0.8333, 0.2508], ["H", 0.0, 0.3333, 0.2508], ["N", 0.1348, 0.8246, 0.6205], ["N", 0.5574, 0.458, 0.7953], ["N", 0.3412, 0.7189, 0.6202], ["Pr", 0.2324, 0.6895, 0.8084], ["Zr", 0.5127, 0.1757, 0.942], ["O", 0.2977, 0.3138, 0.8973], ["O", 0.4802, 0.8344, 0.7262], ["O", 0.5388, 0.5062, 0.9652], ["O", 0.99, 0.5369, 0.9655], ["O", 0.3511, 0.6229, 0.6747], ["N", 0.6392, 0.6894, 0.9082], ["N", 0.8006, 0.1662, 0.8396], ["O", 0.0914, 0.7652, 0.8417], ["Pr", 0.0745, 0.58, 0.8753], ["Zr", 0.3655, 0.4747, 0.6984], ["N", 0.1686, 0.3283, 0.9587], ["N", 0.9978, 0.2271, 0.772], ["O", 0.2494, 0.844, 0.6753], ["Zr", 0.0196, 0.7674, 0.7533], ["Pr", 0.2807, 0.065, 0.7053], ["O", 0.4684, 0.1311, 0.6674], ["Zr", 0.1916, 0.5472, 0.6412], ["Zr", 0.3293, 0.9491, 0.6379], ["O", 0.0581, 0.9524, 0.6774], ["O", 0.6991, 0.4485, 0.6717], ["Pr", 0.1551, 0.1122, 0.9357], ["N", 0.596, 0.3078, 0.9032], ["O", 0.9653, 0.65, 0.7159], ["Pr", 0.6018, 0.0935, 0.7385], ["Zr", 0.9096, 0.995, 0.769], ["Zr", 0.7098, 0.2056, 0.8754], ["Pr", 0.3021, 0.3225, 0.7605], ["Pr", 0.7482, 0.9479, 0.932], ["Pr", 0.9086, 0.3486, 0.7974], ["N", 0.3606, 0.9458, 0.8099], ["N", 0.4543, 0.7014, 0.8231], ["N", 0.8052, 0.2991, 0.7197], ["O", 0.2976, 0.6514, 0.8988], ["N", 0.1961, 0.4308, 0.723], ["O", 0.0864, 0.4605, 0.8345], ["O", 0.1719, 0.0719, 0.8553], ["Zr", 0.6274, 0.7663, 0.7326], ["O", 0.6473, 0.7993, 0.9676], ["O", 0.523, 0.0064, 0.6187], ["Pr", 0.7086, 0.4664, 0.721], ["O", 0.9909, 0.502, 0.6193], ["O", 0.2185, 0.877, 0.7387], ["O", 0.6194, 0.0029, 0.8923], ["Pr", 0.2103, 0.6735, 0.7125], ["O", 0.9492, 0.1677, 0.6834], ["Pr", 0.7323, 0.5448, 0.9281], ["Zr", 0.512, 0.2571, 0.804], ["O", 0.5072, 0.4766, 0.6203], ["O", 0.0289, 0.9074, 0.7888], ["O", 0.7328, 0.7625, 0.8431], ["Zr", 0.1923, 0.9738, 0.8191], ["N", 0.3602, 0.1835, 0.9637], ["Zr", 0.9041, 0.9563, 0.7025], ["O", 0.9534, 0.0322, 0.8986], ["O", 0.336, 0.1549, 0.6205], ["O", 0.0304, 0.6043, 0.7755], ["Zr", 0.6145, 0.673, 0.8076], ["O", 0.9618, 0.9773, 0.9648], ["O", 0.9469, 0.668, 0.901], ["O", 0.846, 0.1694, 0.6209], ["N", 0.918, 0.3275, 0.8918], ["O", 0.3232, 0.6616, 0.964], ["O", 0.6656, 0.3252, 0.6195], ["Pr", 0.8312, 0.3113, 0.6577], ["O", 0.6528, 0.1954, 0.7851], ["O", 0.6818, 0.3396, 0.9652], ["N", 0.1767, 0.3743, 0.6215], ["Pr", 0.0285, 0.2234, 0.8617], ["N", 0.5133, 0.5413, 0.7304], ["Zr", 0.3977, 0.2135, 0.881], ["Pr", 0.096, 0.1593, 0.6462], ["O", 0.8055, 0.0359, 0.7327], ["O", 0.6709, 0.8122, 0.6173], ["Pr", 0.9316, 0.8322, 0.872], ["Pr", 0.601, 0.9797, 0.8123], ["Zr", 0.9747, 0.2604, 0.7259], ["O", 0.8175, 0.147, 0.9649], ["O", 0.5352, 0.2272, 0.8466], ["Pr", 0.2938, 0.8218, 0.9345], ["O", 0.982, 0.974, 0.6175], ["N", 0.6908, 0.8587, 0.7807], ["O", 0.2984, 0.1773, 0.7986], ["O", 0.3296, 0.0509, 0.9097], ["Pr", 0.5357, 0.7606, 0.873], ["Pr", 0.3847, 0.5213, 0.9328], ["Pr", 0.5607, 0.831, 0.6539], ["O", 0.4704, 0.2291, 0.7368], ["Pr", 0.9813, 0.714, 0.6605], ["O", 0.1515, 0.8493, 0.9654], ["Pr", 0.9722, 0.3499, 0.9417], ["Zr", 0.5133, 0.3268, 0.6478], ["N", 0.8622, 0.8211, 0.7394], ["O", 0.1068, 0.1105, 0.7315], ["N", 0.4981, 0.9934, 0.9605], ["O", 0.3407, 0.2994, 0.6755], ["O", 0.0439, 0.5292, 0.6726], ["N", 0.7048, 0.8056, 0.6898]]}, "definitions": "The barrier for holes is the channel's valence edge less the insulator's, and that for electrons is the insulator's conduction edge less the channel's. By our own rule, the glass's valence edge passes over one filled level for every 20 anions, which in oxides usually puts it 0.2 to 0.7 eV under the highest, and with nitrogen can put it further. Its conduction edge passes over up to as many empty levels that are spread over fewer than ten atoms.", "run_times": ["r²SCAN and HSE06 on the channel's crystal in our DFT code (8 atoms): 8 s on 16 vCPUs (Intel Xeon).", "melt, quench and vibrations of the glass with PET-MAD, 6 runs (99 atoms): 1,447 to 1,537 s each on 4 vCPUs (AMD EPYC).", "r²SCAN relaxation of the glass in our DFT code, 6 runs (99 atoms): 322 to 1,583 s each on 16 vCPUs (Intel Xeon).", "levels of the glass in our DFT code, once with HSE06 and twice with dielectric-dependent PBE0, 6 runs (99 atoms): 261 to 982 s each on 16 vCPUs (AMD EPYC, Intel Xeon).", "melt and quench of the insulator on the channel with PET-MAD, 10 runs (270 atoms): 1,087 to 1,876 s each on 16 vCPUs (AMD EPYC).", "r²SCAN relaxation of the stack in our DFT code, 10 runs (366 atoms): 332 to 1,128 s each on 16 vCPUs (AMD EPYC, Intel Xeon)."]}